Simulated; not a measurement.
{"material": "amorphous Y₀.₆Hf₀.₄O₁.₇ on Ge", "family": "amorphous insulators on silicon, germanium and other cubic channels", "design": {"channel": "Ge", "host": "Y", "guest": "Hf", "share": 0.4, "nitrogen": 0}, "what": "one periodic stack of amorphous Y₀.₆Hf₀.₄O₁.₇ and Ge(001), with two interfaces", "formula": "Hf17Y26Ge88O89", "method": "A stack is periodic, with two abrupt interfaces on Ge(001), and has no native oxide, interlayer, hydrogen or fixed charge. The insulator has just enough extra anions to take the electrons of the faces' cut bonds. The insulator was melted and quenched between the faces by the learned potential PET-MAD, with every mass set to 25 u, under restraints that keep the channel whole, its back bonds free of anions, the anions apart and the film unpolarised. Then r²SCAN relaxed it for up to about eight steps at one k-point, with the channel's inner planes held, and lined up the two sides by the potentials at their atoms. The insulator's edges are medians over 6 cells of the glass alone, which PET-MAD quenched and r²SCAN relaxed. They are from PBE0 with 1/ε∞ of exact exchange, in one snapshot of PET-MAD's zero-point and 300 K vibrations. The channel's edges are HSE06's at r²SCAN's lattice, with the valence edge raised as spin–orbit coupling raises r²SCAN's. The code is our DFT code, but for the channel's lattice and spin–orbit shift and the glass's ε∞, which are VASP's.", "check_against_measurements": {"summary": "This method failed its check, against internal photoemission from one group on 12 channels and photoemission from seven groups on silicon. Between channels, a change in the insulator's conduction edge over the channel's valence edge was 0.68 eV off (root mean square), where 0.5 was allowed and predicting no change gives 0.70. A change of insulator was 0.69 eV off for electrons, against 0.64, and 0.87 for holes, against 0.92. Without silica, both were about twice as far off as predicting no change. Against internal photoemission, the conduction edges of insulators other than silica lay 0.5 eV too low on silicon, on average, and 0.5 eV too high on germanium. Barriers for holes were 0.7 eV too high on average, and Al₂O₃'s and HfO₂'s on silicon 0.9 to 2.3 eV too high. Nine of the alloy channels weren't compared, SiGe among them. The channel's gap, which the barrier for electrons subtracts, is unchecked, as are the density, the permittivity and the bonds.", "properties": {}}, "caveats": ["The potential feels no long-range field, and it sets where the ions near the interface end up, and so the interface's dipole. Melting eight pairs again in r²SCAN moved their mean barriers by up to 0.7 eV, and the standard errors leave that out.", "A stack has a gap if r²SCAN gives it over 0.3 eV at its one k-point. The others are averaged in, and the mean is unsound if they are the majority.", "By our own rule, a cell is partly crystallised if its cations' strongest Bragg peak is over half a perfect crystal's. Glassy ones have 0.15 to 0.4 of it, and some lie between.", "The hybrid's gaps of these glasses can miss those of real films by about 2 eV either way. Silica's is 9.9 eV against a measured 8.9 (Afanas'ev and Stesmans, 2000)."], "this_stack": {"electron_barrier_ev": 3.02, "hole_barrier_ev": 2.357, "r2scan_gap_at_one_k_point_ev": 0.63}, "mean_of_all_stacks": {"electron_barrier_ev": 2.687, "hole_barrier_ev": 2.691, "percent_with_a_gap": 90.0}, "partly_crystallised": false, "strongest_bragg_peak_of_the_cations": 0.343, "mean_atom_of_the_channel_faces": {"bonds_to_insulator_anions": 2.0, "bonds_to_insulator_cations": 0.0, "bonds_along_the_face": 0.0, "share_with_under_four_bonds": 0.0}, "largest_force_left_ev_angstrom": 0.125, "quench_ps": 13.8, "structure_from_learned_potential": {"lattice_angstrom": [[11.361, 0.0, 0.0], [0.0, 11.361, 0.0], [0.0, 0.0, 30.937]], "sites_fractional": [["Ge", 0.9871, 0.9965, 0.4667], ["Ge", 0.2731, 0.278, 0.4608], ["Ge", 0.9854, 0.4706, 0.4593], ["Ge", 0.2765, 0.7842, 0.4593], ["Ge", 0.4917, 0.0097, 0.4698], ["Ge", 0.7765, 0.2679, 0.4568], ["Ge", 0.4897, 0.4849, 0.4623], ["Ge", 0.7977, 0.7589, 0.4679], ["Ge", 0.1308, 0.3755, 0.4125], ["Ge", 0.383, 0.1332, 0.4162], ["Ge", 0.1327, 0.8948, 0.4164], ["Ge", 0.38, 0.6289, 0.4166], ["Ge", 0.6326, 0.3821, 0.4145], ["Ge", 0.8805, 0.1229, 0.4139], ["Ge", 0.6363, 0.8808, 0.4251], ["Ge", 0.882, 0.6211, 0.4146], ["Ge", 0.0044, 0.2486, 0.3679], ["Ge", 0.2565, 0.0099, 0.3683], ["Ge", 0.0083, 0.7559, 0.3703], ["Ge", 0.2535, 0.5066, 0.3685], ["Ge", 0.5072, 0.2545, 0.3688], ["Ge", 0.75, 0.9985, 0.3703], ["Ge", 0.5089, 0.7559, 0.3722], ["Ge", 0.7518, 0.5052, 0.3675], ["Ge", 0.125, 0.125, 0.3213], ["Ge", 0.375, 0.375, 0.3213], ["Ge", 0.125, 0.625, 0.3213], ["Ge", 0.375, 0.875, 0.3213], ["Ge", 0.625, 0.125, 0.3213], ["Ge", 0.875, 0.375, 0.3213], ["Ge", 0.625, 0.625, 0.3213], ["Ge", 0.875, 0.875, 0.3213], ["Ge", 0.0, 0.0, 0.2754], ["Ge", 0.25, 0.25, 0.2754], ["Ge", 0.0, 0.5, 0.2754], ["Ge", 0.25, 0.75, 0.2754], ["Ge", 0.5, 0.0, 0.2754], ["Ge", 0.75, 0.25, 0.2754], ["Ge", 0.5, 0.5, 0.2754], ["Ge", 0.75, 0.75, 0.2754], ["Ge", 0.125, 0.375, 0.2295], ["Ge", 0.375, 0.125, 0.2295], ["Ge", 0.125, 0.875, 0.2295], ["Ge", 0.375, 0.625, 0.2295], ["Ge", 0.625, 0.375, 0.2295], ["Ge", 0.875, 0.125, 0.2295], ["Ge", 0.625, 0.875, 0.2295], ["Ge", 0.875, 0.625, 0.2295], ["Ge", 0.0, 0.25, 0.1836], ["Ge", 0.25, 0.0, 0.1836], ["Ge", 0.0, 0.75, 0.1836], ["Ge", 0.25, 0.5, 0.1836], ["Ge", 0.5, 0.25, 0.1836], ["Ge", 0.75, 0.0, 0.1836], ["Ge", 0.5, 0.75, 0.1836], ["Ge", 0.75, 0.5, 0.1836], ["Ge", 0.125, 0.125, 0.1377], ["Ge", 0.375, 0.375, 0.1377], ["Ge", 0.125, 0.625, 0.1377], ["Ge", 0.375, 0.875, 0.1377], ["Ge", 0.625, 0.125, 0.1377], ["Ge", 0.875, 0.375, 0.1377], ["Ge", 0.625, 0.625, 0.1377], ["Ge", 0.875, 0.875, 0.1377], ["Ge", 0.9986, 0.0032, 0.0873], ["Ge", 0.2442, 0.2533, 0.0888], ["Ge", 0.0046, 0.4942, 0.0917], ["Ge", 0.2494, 0.751, 0.0894], ["Ge", 0.5001, 0.9947, 0.0909], ["Ge", 0.7534, 0.248, 0.0916], ["Ge", 0.4964, 0.4987, 0.0907], ["Ge", 0.7489, 0.7525, 0.092], ["Ge", 0.1153, 0.3734, 0.0383], ["Ge", 0.3714, 0.121, 0.0474], ["Ge", 0.1225, 0.8731, 0.041], ["Ge", 0.371, 0.6203, 0.0427], ["Ge", 0.6263, 0.3706, 0.0476], ["Ge", 0.877, 0.1388, 0.0393], ["Ge", 0.6183, 0.8615, 0.0429], ["Ge", 0.8781, 0.6241, 0.0514], ["Ge", 0.96, 0.2961, 0.9833], ["Ge", 0.2718, 0.9817, 0.9991], ["Ge", 0.0048, 0.7234, 0.9994], ["Ge", 0.2246, 0.5187, 0.9939], ["Ge", 0.5141, 0.2292, 0.0045], ["Ge", 0.7283, 0.0141, 0.0033], ["Ge", 0.5281, 0.7013, 0.9953], ["Ge", 0.7527, 0.503, 0.0067], ["O", 0.4192, 0.762, 0.8651], ["O", 0.9108, 0.7444, 0.9537], ["O", 0.2685, 0.5473, 0.6599], ["O", 0.0851, 0.5057, 0.8687], ["O", 0.7502, 0.7002, 0.6255], ["O", 0.6214, 0.8484, 0.5656], ["O", 0.5315, 0.2453, 0.8723], ["Hf", 0.3117, 0.9524, 0.6494], ["Y", 0.9816, 0.0072, 0.7135], ["O", 0.0929, 0.3129, 0.7996], ["Y", 0.0866, 0.0672, 0.9015], ["O", 0.7624, 0.9713, 0.9498], ["Hf", 0.9517, 0.0463, 0.5844], ["O", 0.3821, 0.6618, 0.5735], ["O", 0.2089, 0.3937, 0.5849], ["O", 0.6935, 0.3361, 0.6259], ["Hf", 0.8074, 0.1079, 0.8161], ["O", 0.5729, 0.0981, 0.619], ["O", 0.2388, 0.0123, 0.9442], ["Y", 0.9871, 0.8651, 0.8189], ["Y", 0.4235, 0.8382, 0.5539], ["Hf", 0.0064, 0.3593, 0.7408], ["Y", 0.0452, 0.7, 0.534], ["Y", 0.022, 0.6527, 0.7443], ["O", 0.1493, 0.4942, 0.7532], ["O", 0.435, 0.9665, 0.7992], ["O", 0.0951, 0.3605, 0.6816], ["Y", 0.9574, 0.5763, 0.9101], ["O", 0.4683, 0.2869, 0.5779], ["O", 0.9957, 0.1337, 0.8413], ["O", 0.0497, 0.5109, 0.5091], ["O", 0.7055, 0.642, 0.7227], ["O", 0.92, 0.496, 0.7709], ["O", 0.3727, 0.3868, 0.4835], ["Y", 0.3859, 0.116, 0.8438], ["Y", 0.4057, 0.4707, 0.5621], ["Hf", 0.2882, 0.5818, 0.7267], ["Y", 0.5405, 0.5662, 0.7585], ["Hf", 0.1339, 0.1312, 0.7943], ["O", 0.4574, 0.2747, 0.9559], ["O", 0.9663, 0.9278, 0.8879], ["O", 0.6526, 0.1366, 0.7898], ["O", 0.3962, 0.8784, 0.4807], ["O", 0.4507, 0.649, 0.7009], ["O", 0.3863, 0.4504, 0.7555], ["Y", 0.5118, 0.28, 0.6544], ["Y", 0.6376, 0.1948, 0.561], ["O", 0.4718, 0.8441, 0.6315], ["Hf", 0.1096, 0.49, 0.634], ["O", 0.6604, 0.7605, 0.8958], ["O", 0.0959, 0.6064, 0.9745], ["O", 0.6903, 0.2025, 0.4955], ["O", 0.4784, 0.9874, 0.8925], ["Y", 0.5469, 0.0163, 0.7398], ["Y", 0.6362, 0.0964, 0.9076], ["Hf", 0.8175, 0.8424, 0.9057], ["O", 0.6782, 0.9259, 0.6895], ["O", 0.2112, 0.2269, 0.5095], ["O", 0.6494, 0.6006, 0.9811], ["O", 0.9728, 0.8492, 0.5825], ["O", 0.1022, 0.1557, 0.5887], ["O", 0.8624, 0.4281, 0.9702], ["O", 0.5367, 0.5271, 0.5128], ["O", 0.77, 0.2174, 0.8737], ["Y", 0.1414, 0.185, 0.6597], ["O", 0.1867, 0.7321, 0.7189], ["Y", 0.2729, 0.3852, 0.8055], ["O", 0.2946, 0.2849, 0.8706], ["O", 0.9413, 0.1204, 0.6511], ["O", 0.3247, 0.1517, 0.6436], ["Y", 0.7987, 0.593, 0.813], ["O", 0.1228, 0.7437, 0.8061], ["Hf", 0.7877, 0.7926, 0.576], ["O", 0.8602, 0.2658, 0.79], ["Y", 0.2384, 0.6568, 0.852], ["Y", 0.6707, 0.5369, 0.6569], ["Hf", 0.8586, 0.2803, 0.6361], ["O", 0.1133, 0.9663, 0.7692], ["O", 0.2962, 0.1973, 0.7875], ["O", 0.9248, 0.8528, 0.4784], ["O", 0.0055, 0.245, 0.932], ["O", 0.2553, 0.7869, 0.6376], ["O", 0.2131, 0.7541, 0.5094], ["Y", 0.3192, 0.1577, 0.5684], ["Y", 0.5731, 0.8646, 0.8343], ["O", 0.9675, 0.3897, 0.6066], ["Y", 0.9677, 0.331, 0.8518], ["O", 0.8246, 0.4622, 0.8692], ["O", 0.9309, 0.8244, 0.6999], ["O", 0.3178, 0.9746, 0.5828], ["O", 0.7894, 0.9624, 0.601], ["Hf", 0.6686, 0.3595, 0.8591], ["O", 0.5981, 0.4257, 0.7063], ["O", 0.623, 0.1247, 0.9827], ["O", 0.8428, 0.187, 0.5772], ["O", 0.0187, 0.5942, 0.6762], ["O", 0.2957, 0.466, 0.9484], ["O", 0.8742, 0.9919, 0.7742], ["O", 0.9886, 0.0536, 0.5193], ["O", 0.5772, 0.463, 0.9007], ["O", 0.8873, 0.7101, 0.866], ["Hf", 0.3937, 0.6687, 0.639], ["O", 0.6542, 0.4257, 0.8004], ["O", 0.3813, 0.5163, 0.8617], ["O", 0.3792, 0.9488, 0.7097], ["O", 0.8566, 0.3253, 0.7007], ["O", 0.8968, 0.3514, 0.4828], ["O", 0.502, 0.5171, 0.6243], ["O", 0.7335, 0.973, 0.8611], ["Hf", 0.4012, 0.3777, 0.9062], ["O", 0.8729, 0.746, 0.7792], ["Y", 0.2805, 0.8541, 0.7636], ["Hf", 0.5353, 0.6333, 0.8836], ["Hf", 0.3614, 0.8566, 0.9196], ["O", 0.8226, 0.6965, 0.5213], ["O", 0.4894, 0.0651, 0.5234], ["Hf", 0.7635, 0.8034, 0.7288], ["Y", 0.0609, 0.3194, 0.5475], ["O", 0.6462, 0.8649, 0.7706], ["O", 0.3492, 0.6751, 0.7811], ["O", 0.5803, 0.1815, 0.7063], ["O", 0.2087, 0.0425, 0.8489], ["O", 0.4662, 0.7085, 0.9427], ["O", 0.2157, 0.7782, 0.9052], ["O", 0.1375, 0.9793, 0.6662], ["Hf", 0.625, 0.9394, 0.6284], ["Y", 0.0667, 0.7695, 0.6472], ["O", 0.6071, 0.6512, 0.8237], ["Y", 0.6967, 0.2968, 0.7443], ["O", 0.0664, 0.1776, 0.7326], ["O", 0.0832, 0.6318, 0.595], ["O", 0.3812, 0.8761, 0.9865]]}, "structure_after_r2scan": {"lattice_angstrom": [[11.361, 0.0, 0.0], [0.0, 11.361, 0.0], [0.0, 0.0, 30.937]], "sites_fractional": [["Ge", 0.9846, 0.996, 0.4649], ["Ge", 0.2674, 0.2754, 0.4592], ["Ge", 0.982, 0.4717, 0.4578], ["Ge", 0.273, 0.7812, 0.4579], ["Ge", 0.4855, 0.0046, 0.468], ["Ge", 0.7714, 0.2679, 0.4557], ["Ge", 0.4844, 0.4833, 0.461], ["Ge", 0.7967, 0.762, 0.4655], ["Ge", 0.1273, 0.3755, 0.4118], ["Ge", 0.3802, 0.1315, 0.4155], ["Ge", 0.1324, 0.8945, 0.4157], ["Ge", 0.3774, 0.6276, 0.4156], ["Ge", 0.6294, 0.3822, 0.4138], ["Ge", 0.8764, 0.1229, 0.4133], ["Ge", 0.6348, 0.8831, 0.4247], ["Ge", 0.8781, 0.6215, 0.4135], ["Ge", 0.0026, 0.2476, 0.3672], ["Ge", 0.2556, 0.0088, 0.3672], ["Ge", 0.0072, 0.7553, 0.3696], ["Ge", 0.2521, 0.5049, 0.3675], ["Ge", 0.5056, 0.2532, 0.3681], ["Ge", 0.7492, 0.998, 0.3691], ["Ge", 0.5075, 0.7548, 0.3715], ["Ge", 0.7499, 0.5039, 0.3665], ["Ge", 0.125, 0.125, 0.3213], ["Ge", 0.375, 0.375, 0.3213], ["Ge", 0.125, 0.625, 0.3213], ["Ge", 0.375, 0.875, 0.3213], ["Ge", 0.625, 0.125, 0.3213], ["Ge", 0.875, 0.375, 0.3213], ["Ge", 0.625, 0.625, 0.3213], ["Ge", 0.875, 0.875, 0.3213], ["Ge", 0.0, 0.0, 0.2754], ["Ge", 0.25, 0.25, 0.2754], ["Ge", 0.0, 0.5, 0.2754], ["Ge", 0.25, 0.75, 0.2754], ["Ge", 0.5, 0.0, 0.2754], ["Ge", 0.75, 0.25, 0.2754], ["Ge", 0.5, 0.5, 0.2754], ["Ge", 0.75, 0.75, 0.2754], ["Ge", 0.125, 0.375, 0.2295], ["Ge", 0.375, 0.125, 0.2295], ["Ge", 0.125, 0.875, 0.2295], ["Ge", 0.375, 0.625, 0.2295], ["Ge", 0.625, 0.375, 0.2295], ["Ge", 0.875, 0.125, 0.2295], ["Ge", 0.625, 0.875, 0.2295], ["Ge", 0.875, 0.625, 0.2295], ["Ge", 0.0, 0.25, 0.1836], ["Ge", 0.25, 0.0, 0.1836], ["Ge", 0.0, 0.75, 0.1836], ["Ge", 0.25, 0.5, 0.1836], ["Ge", 0.5, 0.25, 0.1836], ["Ge", 0.75, 0.0, 0.1836], ["Ge", 0.5, 0.75, 0.1836], ["Ge", 0.75, 0.5, 0.1836], ["Ge", 0.125, 0.125, 0.1377], ["Ge", 0.375, 0.375, 0.1377], ["Ge", 0.125, 0.625, 0.1377], ["Ge", 0.375, 0.875, 0.1377], ["Ge", 0.625, 0.125, 0.1377], ["Ge", 0.875, 0.375, 0.1377], ["Ge", 0.625, 0.625, 0.1377], ["Ge", 0.875, 0.875, 0.1377], ["Ge", 0.9979, 0.0037, 0.0877], ["Ge", 0.2435, 0.2526, 0.0892], ["Ge", 0.0037, 0.4948, 0.092], ["Ge", 0.2492, 0.7513, 0.0894], ["Ge", 0.4988, 0.9942, 0.0909], ["Ge", 0.7523, 0.2481, 0.0918], ["Ge", 0.495, 0.4991, 0.0908], ["Ge", 0.7479, 0.7535, 0.0921], ["Ge", 0.1146, 0.3746, 0.0384], ["Ge", 0.3697, 0.1205, 0.0471], ["Ge", 0.12, 0.8726, 0.0407], ["Ge", 0.3697, 0.6206, 0.0422], ["Ge", 0.6234, 0.3696, 0.0476], ["Ge", 0.8735, 0.1373, 0.0389], ["Ge", 0.6164, 0.8615, 0.0421], ["Ge", 0.8759, 0.6235, 0.0514], ["Ge", 0.9581, 0.2956, 0.9838], ["Ge", 0.2701, 0.9804, 0.9991], ["Ge", 0.0019, 0.7211, 0.9989], ["Ge", 0.222, 0.5194, 0.9938], ["Ge", 0.5111, 0.2292, 0.0044], ["Ge", 0.7238, 0.0151, 0.0032], ["Ge", 0.5273, 0.6997, 0.9952], ["Ge", 0.7504, 0.5017, 0.0072], ["O", 0.4123, 0.7601, 0.8651], ["O", 0.9068, 0.7412, 0.9535], ["O", 0.2581, 0.5476, 0.6594], ["O", 0.0781, 0.5032, 0.868], ["O", 0.7446, 0.694, 0.6242], ["O", 0.6145, 0.8471, 0.5658], ["O", 0.5245, 0.2426, 0.8725], ["Hf", 0.304, 0.9518, 0.6488], ["Y", 0.973, 0.0051, 0.713], ["O", 0.0821, 0.3098, 0.8002], ["Y", 0.0807, 0.0621, 0.9016], ["O", 0.7569, 0.9693, 0.9498], ["Hf", 0.9437, 0.0446, 0.5838], ["O", 0.3752, 0.6613, 0.5731], ["O", 0.2013, 0.3942, 0.5841], ["O", 0.6847, 0.3318, 0.6247], ["Hf", 0.7984, 0.1047, 0.8155], ["O", 0.5642, 0.0965, 0.6177], ["O", 0.2349, 0.0101, 0.9441], ["Y", 0.9778, 0.8637, 0.8186], ["Y", 0.4177, 0.8376, 0.5536], ["Hf", 0.9966, 0.3563, 0.7405], ["Y", 0.0413, 0.7012, 0.5339], ["Y", 0.013, 0.6506, 0.7441], ["O", 0.1392, 0.4912, 0.7528], ["O", 0.4252, 0.9638, 0.7987], ["O", 0.085, 0.3582, 0.681], ["Y", 0.9515, 0.5731, 0.9096], ["O", 0.4598, 0.2859, 0.5771], ["O", 0.9866, 0.1274, 0.8412], ["O", 0.0425, 0.5125, 0.5079], ["O", 0.6939, 0.6414, 0.7219], ["O", 0.9083, 0.4941, 0.7691], ["O", 0.3667, 0.3855, 0.4801], ["Y", 0.3797, 0.1148, 0.8427], ["Y", 0.3988, 0.4707, 0.5621], ["Hf", 0.2784, 0.5796, 0.7264], ["Y", 0.53, 0.5646, 0.7588], ["Hf", 0.125, 0.1294, 0.7943], ["O", 0.4519, 0.2763, 0.9564], ["O", 0.9606, 0.9231, 0.8878], ["O", 0.6421, 0.1337, 0.7905], ["O", 0.3951, 0.8715, 0.4787], ["O", 0.4407, 0.6457, 0.7006], ["O", 0.3757, 0.4489, 0.756], ["Y", 0.5034, 0.2762, 0.6543], ["Y", 0.6309, 0.1965, 0.5609], ["O", 0.4636, 0.8428, 0.6309], ["Hf", 0.1002, 0.4888, 0.6338], ["O", 0.6537, 0.7583, 0.8956], ["O", 0.0929, 0.6055, 0.9743], ["O", 0.6854, 0.2077, 0.4953], ["O", 0.472, 0.9853, 0.8917], ["Y", 0.5372, 0.0129, 0.7395], ["Y", 0.6304, 0.0931, 0.9072], ["Hf", 0.811, 0.8389, 0.9059], ["O", 0.67, 0.9232, 0.6888], ["O", 0.205, 0.228, 0.5083], ["O", 0.6487, 0.6, 0.9807], ["O", 0.9647, 0.8488, 0.5815], ["O", 0.0955, 0.1549, 0.5874], ["O", 0.86, 0.4258, 0.9707], ["O", 0.528, 0.5261, 0.5117], ["O", 0.7637, 0.2148, 0.8734], ["Y", 0.1328, 0.1832, 0.6592], ["O", 0.1777, 0.7302, 0.7182], ["Y", 0.2612, 0.3846, 0.8058], ["O", 0.2887, 0.2837, 0.8703], ["O", 0.9341, 0.1186, 0.6501], ["O", 0.3167, 0.1505, 0.6431], ["Y", 0.7905, 0.5897, 0.813], ["O", 0.1146, 0.7429, 0.8059], ["Hf", 0.7806, 0.7909, 0.5759], ["O", 0.8514, 0.2616, 0.7895], ["Y", 0.2323, 0.6577, 0.8518], ["Y", 0.6605, 0.5348, 0.6573], ["Hf", 0.8502, 0.2782, 0.6354], ["O", 0.1039, 0.9649, 0.7687], ["O", 0.2869, 0.1967, 0.7871], ["O", 0.928, 0.8492, 0.4736], ["O", 0.9998, 0.2436, 0.9322], ["O", 0.2471, 0.7871, 0.6369], ["O", 0.2084, 0.7521, 0.5076], ["Y", 0.3097, 0.158, 0.5683], ["Y", 0.5651, 0.8623, 0.834], ["O", 0.9593, 0.3876, 0.6059], ["Y", 0.9583, 0.3244, 0.8531], ["O", 0.818, 0.4583, 0.8691], ["O", 0.9219, 0.8221, 0.6998], ["O", 0.3117, 0.9747, 0.5819], ["O", 0.7813, 0.9616, 0.6005], ["Hf", 0.6614, 0.3566, 0.859], ["O", 0.5873, 0.4215, 0.706], ["O", 0.6183, 0.1242, 0.9818], ["O", 0.8355, 0.1852, 0.5764], ["O", 0.0101, 0.593, 0.6757], ["O", 0.2886, 0.4666, 0.9475], ["O", 0.8638, 0.9889, 0.7733], ["O", 0.9785, 0.0498, 0.5179], ["O", 0.5707, 0.4611, 0.9001], ["O", 0.8794, 0.7069, 0.8659], ["Hf", 0.3848, 0.6682, 0.6387], ["O", 0.646, 0.4232, 0.8005], ["O", 0.3746, 0.5151, 0.8616], ["O", 0.3704, 0.9463, 0.7091], ["O", 0.8468, 0.322, 0.6999], ["O", 0.8935, 0.3514, 0.4798], ["O", 0.4932, 0.5165, 0.6238], ["O", 0.728, 0.9693, 0.8609], ["Hf", 0.395, 0.3762, 0.9058], ["O", 0.8639, 0.7429, 0.7792], ["Y", 0.271, 0.8523, 0.7631], ["Hf", 0.528, 0.631, 0.8832], ["Hf", 0.3573, 0.8552, 0.92], ["O", 0.8152, 0.7032, 0.5192], ["O", 0.4847, 0.0611, 0.5208], ["Hf", 0.7543, 0.8016, 0.7287], ["Y", 0.0545, 0.3204, 0.5469], ["O", 0.6366, 0.863, 0.7702], ["O", 0.3402, 0.6733, 0.7808], ["O", 0.5741, 0.1769, 0.7056], ["O", 0.2016, 0.0425, 0.8487], ["O", 0.4622, 0.706, 0.9429], ["O", 0.2114, 0.7783, 0.9055], ["O", 0.1298, 0.9788, 0.6658], ["Hf", 0.6175, 0.9389, 0.6279], ["Y", 0.0589, 0.768, 0.6475], ["O", 0.5997, 0.6495, 0.8236], ["Y", 0.6876, 0.2943, 0.7442], ["O", 0.057, 0.1759, 0.7324], ["O", 0.0743, 0.6306, 0.5945], ["O", 0.3795, 0.8751, 0.9865]]}, "definitions": "The barrier for holes is the channel's valence edge less the insulator's, and that for electrons is the insulator's conduction edge less the channel's. By our own rule, the glass's valence edge passes over one filled level for every 20 anions, which in oxides usually puts it 0.2 to 0.7 eV under the highest, and with nitrogen can put it further. Its conduction edge passes over up to as many empty levels that are spread over fewer than ten atoms.", "run_times": ["r²SCAN and HSE06 on the channel's crystal in our DFT code (8 atoms): 44 s on 16 vCPUs (Intel Xeon).", "melt, quench and vibrations of the glass with PET-MAD, 6 runs (100 atoms): 817 to 2,435 s each on 4 vCPUs (AMD EPYC, Intel Xeon).", "r²SCAN relaxation of the glass in our DFT code, 6 runs (100 atoms): 162 to 617 s each on 16 vCPUs (AMD EPYC, Intel Xeon).", "levels of the glass in our DFT code, once with HSE06 and twice with dielectric-dependent PBE0, 6 runs (100 atoms): 438 to 1,400 s each on 16 vCPUs (AMD EPYC, Intel Xeon).", "melt and quench of the insulator on the channel with PET-MAD, 10 runs (220 atoms): 492 to 1,293 s each on 16 vCPUs (AMD EPYC, Intel Xeon).", "r²SCAN relaxation of the stack in our DFT code, 10 runs (220 atoms): 246 to 796 s each on 16 vCPUs (AMD EPYC, Intel Xeon)."]}